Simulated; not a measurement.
{"formula": "Pb2HgO2Br2", "space_group": "C2/m", "property": "effective masses", "method": {"name": "r²SCAN+rVV10 without spin–orbit coupling or phonons, as the bare bands' conductivity masses, averaged over each edge's carriers at 300 K", "program": "The DFT code and BoltzTraP2 26.3.1", "known_error": "Without spin–orbit coupling, masses in compounds of Tl, Pb, Bi, Po or At can be far off, and in our tests on two lead chalcogenides were about four times the measured ones or more."}, "notes": ["A carrier's mass is the harmonic mean over directions.", "The distance to the next band is the least at one k-point, among the states within 0.1 eV of the edge.", "Spin–orbit coupling on its heavy atoms can change the masses markedly.", "Coordinates of k are in the reciprocal axes of the conventional cell.", "The remaining notes are on the crystal's structure and ground state.", "The gap in r²SCAN+rVV10 is typically 20 to 30% too narrow, by our tests.", "With spin–orbit coupling a gap in r²SCAN+rVV10 is usually too narrow, so it needn't be nearer the real one than the gap without."], "caution": "Some of these results are doubtful; see the notes after them.", "structure": {"cell": {"a": 11.871, "b": 3.97, "c": 8.17, "beta": 123.29}, "sites": [["Pb", "4i", 0.1831, 0, 0.7655], ["Hg", "2a", 0, 0, 0], ["O", "4i", 0.1917, 0, 0.0608], ["Br", "4i", 0.4278, 0, 0.6585]], "relaxed_in": "r²SCAN+rVV10", "starting_structure": "a calculated one, made by putting other elements into a structure from the Materials Project or the Crystallography Open Database and relaxing it with the learned potential PET-OMat"}, "values": {"electron_mass_mₑ": 0.53, "electron_masses_by_direction_mₑ": {"along b": 0.45, "at 13° from the normal to the bc plane": 0.47, "at 13° from c": 0.78}, "electron_density_of_states_mass_mₑ": 0.86, "effective_density_of_conduction_states_at_300_K_per_cm3": 2e+19, "conduction_bottom_at": "near k = (0, 0.33, 0)", "distance_to_the_next_conduction_band_eV": 0.71, "hole_mass_mₑ": 0.99, "hole_masses_by_direction_mₑ": {"at 22° from the normal to the ab plane": 0.81, "along [10−1]": 1.1, "along b": 1.1}, "hole_density_of_states_mass_mₑ": 0.96, "effective_density_of_valence_states_at_300_K_per_cm3": 2.3e+19, "valence_top_at": "zone-boundary point k = (1, 0, 0)", "distance_to_the_next_valence_band_eV": 0.66}, "ground_state": {"method": "r²SCAN+rVV10", "program": "dft", "energy_above_hull_meV_per_atom": 0, "magnetic_order": "none"}, "notes_on_the_results": {"notes": ["HSE06 puts the conduction bottom at zone-boundary point k = (1, 0, −0.5), so the electrons' masses may differ from these."]}, "run_times": {"this_property": ["r²SCAN+rVV10 single point with band energies (7 atoms, 60 k-points, bands at 88 k-points): 19 s on 4 vCPUs (Intel Xeon).", "r²SCAN+rVV10 single point with band energies, 4 runs (7 atoms, 60 k-points): from 4 s (bands at 288 k-points) to 13 s (bands at 320 k-points) on 16 vCPUs, summing to 33 s.", "BoltzTraP2, band interpolation and Boltzmann transport (7 atoms, 3 bands, 596 irreducible k-points): 9 s on 4 vCPUs (Intel Xeon).", "Together these used 11 vCPU-minutes."]}}